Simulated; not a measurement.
{"formula": "RbCu2MoBr8", "space_group": "P-1", "property": "effective masses", "method": {"name": "r²SCAN+U+rVV10 without spin–orbit coupling or phonons, as the bare bands' conductivity masses, averaged over each edge's carriers at 300 K", "program": "The DFT code and BoltzTraP2 26.3.1"}, "notes": ["A carrier's mass is the harmonic mean over directions.", "The distance to the next band is the least at one k-point, among the states within 0.1 eV of the edge.", "The moments are held in their order, which a real crystal may have lost at 300 K. Another order, even of nearly the same energy, can halve or double a heavy mass.", "Values are capped at 50 mₑ. A heavier mass is only rough, and the interpolation's noise can make it far too light.", "These masses can depend strongly on the U, and with the same U two codes differed by a quarter in one of our tests. Real carriers in such a crystal may hop as small polarons, which are left out.", "The remaining notes are on the crystal's structure and ground state.", "r²SCAN binds monovalent Cu in halides too weakly against divalent Cu and the metal, by 0.3 to 0.5 eV for each Cu atom in our tests against measurement. So it makes the real CuCl, CuBr and CuI unstable, and halides with less Cu too stable.", "r²SCAN+U+rVV10 can choose the wrong magnetic order, or give one to a crystal that really has none."], "caution": "Some of these results are doubtful; see the notes after them.", "structure": {"cell": {"a": 6.313, "b": 6.797, "c": 8.932, "alpha": 107.2, "beta": 100.41, "gamma": 86.08}, "sites": [["Rb", "1a", 0, 0, 0], ["Cu", "2i", 0.5636, 0.5044, 0.2063], ["Mo", "1g", 0, 0.5, 0.5], ["Br", "2i", 0.1383, 0.5101, 0.2408], ["Br", "2i", 0.2847, 0.7678, 0.6787], ["Br", "2i", 0.2952, 0.2288, 0.5519], ["Br", "2i", 0.5082, 0.7538, 0.0548]], "relaxed_in": "r²SCAN+U+rVV10 (U = 2.7 eV on Mo)", "starting_structure": "a calculated one from the Alexandria database"}, "values": {"electron_mass_mₑ": 5.6, "electron_masses_by_direction_mₑ": {"at 5° from b": 2.3, "at 8° from [101]": 9.8, "at 23° from [10−1]": "over 50"}, "electron_density_of_states_mass_mₑ": 5.3, "effective_density_of_conduction_states_at_300_K_per_cm3": 3e+20, "distance_to_the_next_conduction_band_of_its_spin_eV": 0.12, "hole_mass_mₑ": 4.9, "hole_masses_by_direction_mₑ": {"at 2° from a": 1.9, "at 16° from [01−1]": 15, "at 6° from [011]": 28}, "hole_density_of_states_mass_mₑ": 7.6, "effective_density_of_valence_states_at_300_K_per_cm3": 5.2e+20, "distance_to_the_next_valence_band_of_its_spin_eV": 0.01}, "ground_state": {"method": "r²SCAN+U+rVV10", "program": "dft", "energy_above_hull_meV_per_atom": 45, "magnetic_order": "antiferromagnetic"}, "notes_on_the_results": {"notes": ["Electrons: 2.33 mₑ at 5° from b, 9.82 at 8° from [101] and 200 at 23° from [10−1], with a harmonic mean of 5.59. Their density-of-states mass, with all bands and valleys, is 5.25 mₑ. At the edge's own wavevector, the next band of its spin lies 0.18 eV higher. Among the states within 0.1 eV of the edge, that vertical distance falls to about 0.12 eV.", "The gap of these bands, 0.66 eV, is well under HSE06's, 1.30, but HSE06 can overstate the gaps of such compounds, so either may be the nearer.", "The magnetic cell is twice as large as the crystal's primitive cell. That folds the bands, so the next band can be the same one, brought from another wavevector.", "The remaining notes are on the crystal's structure and ground state.", "The crystal's relaxation moved far from the starting structure.", "The gap in r²SCAN+U+rVV10 may be too narrow, but a U on Mo or W can also open a gap in a crystal that is really a metal."], "on_the_method": {"known_error": "We have no test on magnets or on bands as narrow as its electrons' and holes', whose masses depend strongly on the functional and the U, and whose real carriers often hop as small polarons."}}, "run_times": {"this_property": ["r²SCAN+U+rVV10 single point with band energies, 7 runs (24 atoms, 72 k-points, spin-polarised): from 32 s (bands at 46 k-points) to 4.4 min (bands at 160 k-points) on 16 vCPUs, summing to 16 min.", "BoltzTraP2, band interpolation and Boltzmann transport (24 atoms, 20 bands, 341 irreducible k-points): 8 s on 4 vCPUs (AMD EPYC).", "Together these used 4.3 vCPU-hours."]}}